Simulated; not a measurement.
{"formula": "Sr2LaFe3O9", "space_group": "P-3m1", "property": "Bader charges", "method": {"name": "r²SCAN+U (U = 2.5 eV on Fe), with Bader's analysis of the density", "program": "our DFT code", "known_error": "In our tests on over 100 crystals, our DFT code's and VASP's mean charges of an element differed by 0.01 e in the median, and by about 0.3 e at most, in perchlorates, where our DFT code's match a calculation with all the electrons."}, "notes": ["Sites are numbered by element in the order of the structure's list, and are given only where an element's atoms differ by 0.05 e or more.", "A range is over the atoms of one site, which the magnetic order or its distortion makes unlike.", "A Bader charge is not an oxidation state: in a salt it's usually smaller, and in an alloy it also counts how the atoms share the space.", "Our own script averages the atoms' charges, and gives any maximum of the density on a bond between two like atoms of a non-metal or metalloid to those atoms.", "The remaining notes are on the crystal's structure and ground state.", "In our tests on oxides, the gap in r²SCAN with a U missed measured ones by 0.5 eV on average, and was about as often too wide as too narrow.", "r²SCAN+U can choose the wrong magnetic order, or give one to a crystal that really has none."], "caution": "The crystal's structure or ground state is in some doubt; see the notes after the results.", "values": {"mean_charges_e": {"Sr": 1.63, "La": 2.19, "Fe": 1.94, "O": -1.25}, "charges_of_unlike_sites_e": {"Fe1": 1.92, "Fe2": {"from": 1.92, "to": 1.98}, "O1": -1.23, "O2": {"from": -1.29, "to": -1.23}}, "mean_basin_volumes_Å3": {"Sr": 15.3, "La": 17.3, "Fe": 6.7, "O": 11.8}}, "structure": {"cell": {"a": 5.478, "c": 6.712}, "sites": [["Sr", "2d", "1/3", "2/3", 0.3353], ["La", "1a", 0, 0, 0], ["Fe", "1b", 0, 0, 0.5], ["Fe", "2d", "1/3", "2/3", 0.8296], ["O", "3e", 0.5, 0, 0], ["O", "6i", 0.1655, 0.8345, 0.675]], "relaxed_in": "r²SCAN+U (U = 2.5 eV on Fe)", "starting_structure": "a calculated one from the Materials Project"}, "ground_state": {"method": "r²SCAN+U", "program": "our DFT code", "energy_above_hull_meV_per_atom": 2, "magnetic_order": "antiferromagnetic", "kind_of_order_is_decided_in_this_method": false}, "notes_on_the_results": {"notes": ["The remaining notes are on the crystal's structure and ground state.", "The magnetic order is undecided, since a last start reached a state below the one that is given, and no other orders were tried there.", "Relaxed from bonds that are long and short in turn from ion to ion, which the starting structure's symmetry forbids, the crystal reaches a state with opposed spins that lies 15.6 meV per Fe below the state that is given, with a gap of about 0.3 eV. That shifts atoms by up to 0.21 Å, and the gain includes any tilts or other moves that come with it. So it would distort, and the values are the undistorted crystal's.", "In its magnetic order, a distortion shifts atoms by up to 0.04 Å, which is averaged out in the structure that is given."]}, "run_times": {"this_property": ["Our DFT code, r²SCAN+U single point with Bader charges (30 atoms, 144 k-points, spin-polarised): 36 s on 16 vCPUs (AMD EPYC)."]}}